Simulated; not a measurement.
{"formula": "Tl2Ag2HfSe4", "space_group": "C2/m", "property": "band gap", "method": {"name": "HSE06, without phonons or spin–orbit coupling, but for the values that name the coupling", "program": "dft", "known_error": "In our tests on nine compounds of Cu with an early transition metal, HSE06 was usually too wide, by 0.3 eV on average, and in two such oxides of Ag it was within 0.25."}, "notes": ["The change that spin–orbit coupling makes to the gap is from HSE06 made self-consistent with it.", "Coordinates of k are in the reciprocal axes of the conventional cell."], "values": {"band_gap_eV": 1.04, "gap_type": "indirect", "valence_top_at": "zone-boundary point k = (1, 0, 0)", "conduction_bottom_at": "zone-boundary point k = (0, 0, 0.5)", "least_direct_gap_eV": 1.22, "least_direct_gap_at": "zone-boundary point k = (0, 0, 0.5)", "band_gap_with_spin_orbit_eV": 0.97, "least_direct_gap_with_spin_orbit_eV": 1.15}, "structure": {"cell": {"a": 15.332, "b": 3.984, "c": 7.837, "beta": 111.56}, "sites": [["Tl", "4i", 0.1404, 0, 0.5806], ["Ag", "4i", 0.319, 0, 0.0352], ["Hf", "2a", 0, 0, 0], ["Se", "4i", 0.1876, 0, 0.2025], ["Se", "4i", 0.4963, 0, 0.2341]], "relaxed_in": "r²SCAN+rVV10", "starting_structure": "a calculated one from the Alexandria database"}, "ground_state": {"method": "r²SCAN+rVV10", "program": "dft", "energy_above_hull_meV_per_atom": 22, "band_gap_eV": 0.76, "band_gap_with_spin_orbit_eV": 0.71, "magnetic_order": "none"}, "run_times": {"this_property": ["HSE06 single point with band energies, 2 runs (9 atoms): 19 s (20 k-points, bands at 2 k-points) and 46 s (80 k-points, bands at 3 k-points) on 16 vCPUs (Intel Xeon).", "HSE06 single point (9 atoms, 80 k-points): 30 s on 16 vCPUs (Intel Xeon).", "HSE06+SOC single point with band energies (9 atoms, 20 k-points, bands at 2 k-points): 75 s on 16 vCPUs (Intel Xeon).", "Together these used 45 vCPU-minutes."]}}